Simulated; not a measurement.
{"formula": "Hf5Sn3", "space_group": "P6_3/mcm", "property": "relaxed structure and ground state", "method": {"name": "B3LYP", "program": "dft", "in_general": "The crystal is relaxed with density functional theory in a plane-wave PAW code, using B3LYP, a hybrid functional that was fitted to molecules, with a fifth of exact exchange, with spin. DFT starts from a learned potential's guess (PET-MAD or PET-OMat) where that lies near the starting structure, and from the starting structure too where the guess goes far. A few collinear magnetic orders are tried wherever a moment survives, and the relaxation keeps the starting symmetry unless such an order lowers it. All this is at 0 K, for perfectly ordered crystals, without zero-point energy, spin–orbit coupling, a Hubbard U or long-range dispersion forces. Here r²SCAN relaxes each crystal first and searches its magnetic orders. B3LYP then relaxes it again on a coarser k-mesh, and its energy is corrected to the usual mesh by the change that r²SCAN shows between the two. In HSE06, where we tested it, that leaves an error of about 2 meV per atom in an insulator, and up to 20 in a metal. Where both functionals give a crystal no moments and a gap of over 0.15 eV, and r²SCAN shows that the coarser mesh displaces its structure, that is corrected in the same way."}, "notes": ["B3LYP began from r²SCAN's result, and ran on a coarser k-mesh. Its energy is corrected to the usual mesh by the change that r²SCAN shows between the two, which in a metal leaves it uncertain by 5 to 20 meV per atom."], "structure": {"cell": {"a": 8.49, "c": 5.766}, "sites": [["Hf", "4d", "1/3", "2/3", 0], ["Hf", "6g", 0.2472, 0, 0.25], ["Sn", "6g", 0.6093, 0, 0.25]], "relaxed_in": "B3LYP", "starting_structure": "a measured one from the Crystallography Open Database", "before_relaxation": {"space_group": "P6_3/mcm", "cell": {"a": 8.376, "c": 5.737}, "sites": [["Hf", "4d", "1/3", "2/3", 0], ["Hf", "6g", 0.24, 0, 0.25], ["Sn", "6g", 0.615, 0, 0.25]]}}, "values": {"volume_Å3_per_atom": 22.49, "density_g_per_cm3": 11.52, "formation_energy_eV_per_atom": -0.281, "band_gap_eV": 0.0, "magnetic_order": "none"}, "measured": ["Measured at an unlisted temperature: a = 8.376 Å and c = 5.737 Å (Monatshefte für Chemie 91, 1174, 1960; COD 1523285). The relaxed volume is 3.3% larger. In the measured cell, the relaxed fractional coordinates put every atom within 0.06 Å of its measured place."], "notes_on_the_results": {"notes": ["Relaxed Hf₅Sn₃: space group P6_3/mcm, 16 atoms in the primitive cell, 22.49 Å³ per atom, 11.52 g/cm³", "Neighbours: Hf1 has 8 Hf (2 at 2.88 and 6 at 3.56 Å) and 6 Sn at 2.99 Å. Hf2 has 5 Sn (2 at 2.91, 1 at 3.07 and 2 at 3.13 Å) and 10 Hf (4 at 3.56, 4 at 3.57 and 2 at 3.64 Å). Sn has 9 Hf at 2.91 to 3.13 Å and 2 Sn at 3.43 Å.", "Formation energy: −0.281 eV per atom, from hcp Hf (space group P6_3/mmc) and grey Sn (space group Fd-3m).", "Magnetism: no moments. No lower state with moments came from a search in r²SCAN.", "r²SCAN had relaxed the crystal to 21.82 Å³ per atom.", "Band gap (B3LYP): none, so it is a metal."]}, "run_times": {"this_calculation": ["r²SCAN single point, 7 runs (16 atoms): from 15 s (45 k-points) to 39 s (150 k-points, spin-polarised, light settings) on 4 vCPUs, summing to 3.3 min.", "r²SCAN relaxation (16 atoms, 175 k-points, 4 steps): 16 s on 16 vCPUs (AMD EPYC).", "B3LYP relaxation (16 atoms, 45 k-points, 5 steps): 5.7 min on 32 vCPUs (AMD EPYC).", "Together these used 3.3 vCPU-hours."]}}